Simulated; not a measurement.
{"formula": "Ba3Ag2Au", "space_group": "Cmmm", "property": "plasma frequency and Fermi velocity", "method": {"name": "r²SCAN", "program": "The DFT code and BoltzTraP2 26.3.1", "known_error": "In our tests on 28 metals, its plasma frequencies missed the measured ones by 13% in the median and were mostly too high, most of all in the magnets Fe and FeSn, at 1.7 and 2.6 times the measured."}, "notes": ["BoltzTraP2 interpolated the bands from 4416 irreducible k-points. The sums over the Fermi surface are at 300 K, without spin–orbit coupling. The plasma frequency is Drude's, unscreened. All electrons are taken to have one mean free path λ, which isn't calculated. Correlations that make electrons heavier are left out."], "values": {"plasma_frequency_eV": 4.4, "rms_fermi_velocity_1e5_m_per_s": 5.24, "resistivity_times_mean_free_path_1e-16_ohm_m2": 14.1, "lowest_plasma_frequency_eV": 4.38, "highest_plasma_frequency_eV": 4.43, "resistivity_times_mean_free_path_along_best_axis_1e-16_ohm_m2": 13.9, "resistivity_times_mean_free_path_along_worst_axis_1e-16_ohm_m2": 14.4}, "structure": {"cell": {"a": 5.709, "b": 17.189, "c": 8.11}, "sites": [["Ba", "4k", 0, 0, 0.2535], ["Ba", "8n", 0, 0.3308, 0.2581], ["Ag", "2b", 0.5, 0, 0], ["Ag", "2c", 0.5, 0, 0.5], ["Ag", "4i", 0, 0.1672, 0], ["Au", "4j", 0, 0.1626, 0.5]], "relaxed_in": "r²SCAN", "starting_structure": "a calculated one from the Alexandria database"}, "ground_state": {"method": "r²SCAN", "program": "dft", "energy_above_hull_meV_per_atom": 35, "magnetic_order": "none"}, "notes_on_the_results": {"notes": ["The plasma frequency is 4.43 eV along a, 4.40 along b and 4.38 along c, with a root mean square of 4.40. On their own k-mesh, these sums have 0.89 states per eV and atom at the Fermi level.", "The resistivity times λ is 13.9 × 10⁻¹⁶ Ω m² along a, 14.1 along c and 14.4 along b, with a harmonic mean of 14.1."]}, "run_times": {"this_property": ["r²SCAN single point with band energies, 16 runs (12 atoms, 144 k-points): from 17 s (bands at 261 k-points) to 1.9 min (bands at 883 k-points) on 16 vCPUs, summing to 16 min.", "BoltzTraP2, band interpolation and Boltzmann transport, 5 runs (12 atoms, 8 bands): from 5 s (45 irreducible k-points) to 19 s (1,632 irreducible k-points) on 4 vCPUs (AMD EPYC), summing to 42 s.", "BoltzTraP2, band interpolation and Boltzmann transport (12 atoms, 8 bands, 4,416 irreducible k-points): 86 s on 32 vCPUs (AMD EPYC).", "Together these used 5.0 vCPU-hours."]}}